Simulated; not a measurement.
{"material": "Sr(001) on C(110) (diamond structure)", "family": "metal films on covalent crystals", "design": {"metal": "Sr(001)", "substrate": "diamond(110)"}, "interface": "Sr(001) on C(110) (diamond structure)", "metal_structure": "fcc", "model": "A clean film on a clean face, at 0 K. It is strained to a common cell with at least six of its atoms to a layer, and never to a smaller one or a multiple of that, even where the two lattices match, so it usually meets the face at many different sites. The work of adhesion is the work to part them, or twice the metal's surface energy if that is less. The contact angle follows from it by the Young–Dupré equation.", "method": "r²SCAN+rVV10 with PAW at 450 eV, in the DFT code. The learned potential PET-MAD searched for the face's reconstruction and the film's placing, and DFT relaxed the lowest that it found, with the ceramic's lower half held and the film's outer layers rigid. There is no dipole correction. Each material's crystal and surface energy, and an insulator's band edges, were calculated once beforehand, and aren't among this design's timed runs.", "check_against_measurements": {"summary": "This method failed its check. The work of adhesion was compared with published wetting, mostly read at second hand. Nearly all is of liquid drops, whose works were divided by 0.78, the median ratio of the liquids' measured tensions to the calculated surface energies. On 27 pairs, changes were 0.65 J/m² off, where 0.45 was allowed and predicting none gives 0.61, and the values were 0.7 J/m² too high on average, perhaps because the measured faces were oxidised. Changes of metal on one crystal were 0.44 off, against 0.70, and changes of crystal 0.92, against 0.36. The angle was not scored, and the height and the barrier are unchecked. Only six of the listed crystals were compared, and no film of Sb, Bi or a compound.", "properties": {}}, "caution": "Some of these results are doubtful; see the notes after them.", "work_of_adhesion_J_per_m2": 0.84, "work_to_part_J_per_m2": 2.37, "work_to_part_before_sides_relax_J_per_m2": 2.82, "work_to_part_by_PET_MAD_J_per_m2": 2.11, "given_back_as_sides_relax_J_per_m2": {"film": 0.23, "ceramic": 0.23}, "contact_angle_degrees": 0, "metal_surface_energy_J_per_m2": 0.42, "ceramic_surface_energy_mean_of_both_faces_J_per_m2": 5.98, "first_layer_above_highest_ceramic_atom_angstrom": 2.0, "first_layer_to_nearest_ceramic_atom": {"Sr–C": {"least_angstrom": 2.54, "mean_angstrom": 2.56, "film_atoms": 6, "film_atoms_near_the_least": 6, "near_means_within_angstrom": 0.35}}, "in_the_top_angstrom_of_a_cell_of_the_bare_face": "4 C", "area_angstrom2": 107.4, "film_principal_strains": [0.016, -0.0421], "angle_as_laid_between_film_shortest_in_plane_bond_and_face_shortest_repeat_degrees": 11.4, "k_mesh": [4, 2, 1], "electron_barrier_with_HSE06_edges_eV": 3.91, "ceramic_HSE06_gap_on_its_mesh_eV": 5.34, "barrier_range_over_the_middle_atoms_eV": 0.25, "barrier_definition": "The bulk's HSE06 conduction edge, lined up on the electrostatic potential at the slab's middle atoms, less the slab's r²SCAN+rVV10 Fermi level. The range is the span of those atoms' line-ups. That span is between single sites of a thin, relaxed slab, and isn't the mean's error. In 173 test designs the innermost atoms alone moved the mean by at most about 0.25 eV.", "bulk_HSE06_and_r2SCAN_edges_seconds_on_16_CPUs": 7, "structure_relaxed_by_PET_MAD": {"cell_angstrom": [[5.032, 3.558, 0.0], [-10.064, 14.232, 0.0], [0.0, 0.0, 30.009]], "elements": ["C", "C", "C", "C", "C", "C", "C", "C", "C", "C", "C", "C", "C", "C", "C", "C", "C", "C", "C", "C", "C", "C", "C", "C", "C", "C", "C", "C", "C", "C", "C", "C", "C", "C", "C", "C", "C", "C", "C", "C", "C", "C", "C", "C", "C", "C", "C", "C", "C", "C", "C", "C", "C", "C", "C", "C", "C", "C", "C", "C", "C", "C", "C", "C", "C", "C", "C", "C", "C", "C", "C", "C", "C", "C", "C", "C", "C", "C", "C", "C", "C", "C", "C", "C", "C", "C", "C", "C", "C", "C", "C", "C", "C", "C", "C", "C", "C", "C", "C", "C", "C", "C", "C", "C", "C", "C", "C", "C", "C", "C", "C", "C", "C", "C", "C", "C", "C", "C", "C", "C", "C", "C", "C", "C", "C", "C", "C", "C", "C", "C", "C", "C", "C", "C", "C", "C", "C", "C", "C", "C", "C", "C", "C", "C", "C", "C", "C", "C", "C", "C", "C", "C", "C", "C", "C", "C", "C", "C", "C", "C", "C", "C", "C", "C", "C", "C", "C", "C", "Sr", "Sr", "Sr", "Sr", "Sr", "Sr", "Sr", "Sr", "Sr", "Sr", "Sr", "Sr", "Sr", "Sr", "Sr", "Sr", "Sr", "Sr", "Sr", "Sr", "Sr", "Sr", "Sr", "Sr"], "positions_angstrom": [[-1.258, 9.891, 5.503], [-6.29, 9.891, 5.503], [-6.29, 13.449, 5.503], [3.774, 2.775, 5.503], [-1.258, 2.775, 5.503], [-1.258, 6.333, 5.503], [-3.774, 9.891, 5.503], [-3.774, 13.449, 5.503], [-8.805, 13.449, 5.503], [1.258, 2.775, 5.503], [1.258, 6.333, 5.503], [-3.774, 6.333, 5.503], [-2.516, 7.011, 5.5], [-2.516, 10.569, 5.5], [-2.516, 14.127, 5.5], [-7.547, 14.127, 5.5], [2.516, 3.453, 5.5], [2.516, 7.011, 5.5], [0.0, 10.569, 5.5], [-5.032, 10.569, 5.5], [-5.032, 14.127, 5.5], [-5.032, 17.685, 5.5], [0.0, 3.453, 5.5], [0.0, 7.011, 5.5], [-5.032, 8.039, 6.558], [-5.032, 11.598, 6.558], [-5.032, 15.156, 6.558], [0.0, 0.923, 6.558], [0.0, 4.481, 6.558], [0.0, 8.039, 6.558], [-2.516, 8.039, 6.558], [-2.516, 11.598, 6.558], [-7.548, 11.598, 6.558], [-7.548, 15.156, 6.558], [2.516, 4.481, 6.558], [-2.516, 4.481, 6.558], [-1.258, 8.861, 6.558], [-1.258, 12.419, 6.558], [-6.29, 12.419, 6.558], [-6.29, 15.977, 6.558], [3.774, 5.303, 6.558], [-1.258, 5.303, 6.558], [-3.774, 8.861, 6.558], [-3.774, 12.419, 6.558], [-3.774, 15.977, 6.558], [1.258, 1.745, 6.558], [1.258, 5.303, 6.558], [1.258, 8.861, 6.558], [-1.258, 9.788, 7.852], [-6.29, 9.788, 7.852], [-6.29, 13.346, 7.852], [3.774, 2.672, 7.852], [-1.258, 2.672, 7.852], [-1.258, 6.23, 7.852], [-3.774, 9.788, 7.852], [-3.774, 13.346, 7.852], [-8.806, 13.346, 7.852], [1.258, 2.672, 7.852], [1.258, 6.23, 7.852], [-3.774, 6.23, 7.852], [-2.516, 7.113, 7.852], [-2.516, 10.671, 7.852], [-2.516, 14.229, 7.852], [-7.548, 14.229, 7.852], [2.516, 3.555, 7.852], [2.516, 7.113, 7.852], [0.0, 10.671, 7.852], [-5.032, 10.671, 7.852], [-5.032, 14.229, 7.852], [-5.032, 17.787, 7.852], [0.0, 3.555, 7.852], [0.0, 7.113, 7.852], [-5.032, 8.006, 9.108], [-5.032, 11.564, 9.108], [-5.032, 15.122, 9.108], [-0.0, 0.89, 9.108], [-0.0, 4.448, 9.108], [0.0, 8.006, 9.108], [-2.516, 8.006, 9.108], [-2.516, 11.564, 9.108], [-7.548, 11.564, 9.108], [-7.548, 15.122, 9.108], [2.516, 4.448, 9.108], [-2.516, 4.448, 9.108], [-3.774, 8.895, 9.108], [-3.774, 12.453, 9.108], [-8.806, 12.453, 9.108], [1.258, 1.779, 9.108], [1.258, 5.337, 9.108], [-3.774, 5.337, 9.108], [-1.258, 8.895, 9.108], [-6.29, 8.895, 9.108], [-6.29, 12.453, 9.108], [-6.29, 16.011, 9.108], [-1.258, 1.779, 9.108], [-1.258, 5.337, 9.108], [-1.257, 9.79, 10.361], [-6.292, 9.789, 10.373], [-6.292, 13.345, 10.371], [3.774, 2.672, 10.375], [-1.258, 2.669, 10.373], [-1.258, 6.224, 10.363], [-3.775, 9.794, 10.362], [-3.774, 13.348, 10.371], [-8.806, 13.343, 10.376], [1.258, 2.669, 10.367], [1.26, 6.226, 10.368], [-3.776, 6.227, 10.368], [-2.517, 7.11, 10.359], [-2.516, 10.678, 10.364], [-2.518, 14.232, 10.376], [-7.548, 14.229, 10.371], [2.517, 3.557, 10.37], [2.516, 7.114, 10.372], [0.0, 10.674, 10.368], [-5.034, 10.677, 10.364], [-5.034, 14.232, 10.369], [-5.034, 17.789, 10.375], [-0.001, 3.552, 10.366], [0.001, 7.107, 10.363], [-5.034, 8.034, 11.646], [-5.032, 11.589, 11.636], [-5.032, 15.153, 11.643], [-0.005, 0.913, 11.652], [-0.002, 4.48, 11.648], [0.002, 8.037, 11.649], [-2.517, 8.039, 11.638], [-2.517, 11.6, 11.634], [-7.55, 11.581, 11.656], [-7.546, 15.15, 11.65], [2.52, 4.479, 11.648], [-2.516, 4.462, 11.649], [-3.774, 8.86, 11.644], [-3.772, 12.43, 11.648], [-3.773, 15.986, 11.651], [1.254, 1.748, 11.636], [1.258, 5.316, 11.64], [1.26, 8.868, 11.644], [-1.257, 8.86, 11.64], [-1.26, 12.441, 11.65], [-6.296, 12.419, 11.647], [-6.29, 15.99, 11.652], [3.774, 5.319, 11.647], [-1.259, 5.306, 11.634], [-1.254, 9.89, 12.717], [-6.285, 9.83, 12.863], [-6.294, 13.412, 12.813], [3.768, 2.742, 12.837], [-1.258, 2.737, 12.85], [-1.26, 6.302, 12.789], [-3.773, 9.902, 12.704], [-3.776, 13.43, 12.796], [-8.804, 13.42, 12.841], [1.258, 2.76, 12.785], [1.253, 6.306, 12.823], [-3.766, 6.3, 12.807], [-2.519, 7.01, 12.71], [-2.514, 10.601, 12.785], [-2.513, 14.171, 12.869], [-7.544, 14.155, 12.811], [2.515, 3.489, 12.818], [2.515, 7.081, 12.863], [-0.008, 10.596, 12.802], [-5.022, 10.587, 12.79], [-5.037, 14.138, 12.793], [-5.033, 17.723, 12.845], [0.0, 3.452, 12.75], [0.003, 6.996, 12.715], [2.313, 5.235, 14.921], [6.332, 4.937, 14.909], [-1.438, 11.431, 14.966], [2.666, 9.086, 14.972], [-4.639, 15.5, 14.916], [-0.658, 15.277, 14.936], [4.579, 7.466, 18.334], [3.763, 3.367, 18.399], [1.235, 12.384, 18.214], [0.297, 8.103, 18.283], [-2.152, 17.118, 18.41], [-3.011, 13.028, 18.408], [2.05, 5.805, 21.476], [6.244, 5.212, 21.476], [-1.304, 10.549, 21.476], [2.889, 9.956, 21.476], [-4.659, 15.294, 21.476], [-0.465, 14.7, 21.476], [4.566, 7.584, 24.509], [3.728, 3.433, 24.509], [1.212, 12.328, 24.509], [0.373, 8.177, 24.509], [-2.143, 17.073, 24.509], [-2.981, 12.922, 24.509]]}, "structure_relaxed_by_DFT": {"cell_angstrom": [[5.032, 3.558, 0.0], [-10.064, 14.232, 0.0], [0.0, 0.0, 30.009]], "elements": ["C", "C", "C", "C", "C", "C", "C", "C", "C", "C", "C", "C", "C", "C", "C", "C", "C", "C", "C", "C", "C", "C", "C", "C", "C", "C", "C", "C", "C", "C", "C", "C", "C", "C", "C", "C", "C", "C", "C", "C", "C", "C", "C", "C", "C", "C", "C", "C", "C", "C", "C", "C", "C", "C", "C", "C", "C", "C", "C", "C", "C", "C", "C", "C", "C", "C", "C", "C", "C", "C", "C", "C", "C", "C", "C", "C", "C", "C", "C", "C", "C", "C", "C", "C", "C", "C", "C", "C", "C", "C", "C", "C", "C", "C", "C", "C", "C", "C", "C", "C", "C", "C", "C", "C", "C", "C", "C", "C", "C", "C", "C", "C", "C", "C", "C", "C", "C", "C", "C", "C", "C", "C", "C", "C", "C", "C", "C", "C", "C", "C", "C", "C", "C", "C", "C", "C", "C", "C", "C", "C", "C", "C", "C", "C", "C", "C", "C", "C", "C", "C", "C", "C", "C", "C", "C", "C", "C", "C", "C", "C", "C", "C", "C", "C", "C", "C", "C", "C", "Sr", "Sr", "Sr", "Sr", "Sr", "Sr", "Sr", "Sr", "Sr", "Sr", "Sr", "Sr", "Sr", "Sr", "Sr", "Sr", "Sr", "Sr", "Sr", "Sr", "Sr", "Sr", "Sr", "Sr"], "positions_angstrom": [[-1.258, 9.891, 5.503], [-6.29, 9.891, 5.503], [-6.29, 13.449, 5.503], [3.774, 2.775, 5.503], [-1.258, 2.775, 5.503], [-1.258, 6.333, 5.503], [-3.774, 9.891, 5.503], [-3.774, 13.449, 5.503], [-8.805, 13.449, 5.503], [1.258, 2.775, 5.503], [1.258, 6.333, 5.503], [-3.774, 6.333, 5.503], [-2.516, 7.011, 5.5], [-2.516, 10.569, 5.5], [-2.516, 14.127, 5.5], [-7.547, 14.127, 5.5], [2.516, 3.453, 5.5], [2.516, 7.011, 5.5], [0.0, 10.569, 5.5], [-5.032, 10.569, 5.5], [-5.032, 14.127, 5.5], [-5.032, 17.685, 5.5], [0.0, 3.453, 5.5], [0.0, 7.011, 5.5], [-5.032, 8.039, 6.558], [-5.032, 11.598, 6.558], [-5.032, 15.156, 6.558], [0.0, 0.923, 6.558], [0.0, 4.481, 6.558], [0.0, 8.039, 6.558], [-2.516, 8.039, 6.558], [-2.516, 11.598, 6.558], [-7.548, 11.598, 6.558], [-7.548, 15.156, 6.558], [2.516, 4.481, 6.558], [-2.516, 4.481, 6.558], [-1.258, 8.861, 6.558], [-1.258, 12.419, 6.558], [-6.29, 12.419, 6.558], [-6.29, 15.977, 6.558], [3.774, 5.303, 6.558], [-1.258, 5.303, 6.558], [-3.774, 8.861, 6.558], [-3.774, 12.419, 6.558], [-3.774, 15.977, 6.558], [1.258, 1.745, 6.558], [1.258, 5.303, 6.558], [1.258, 8.861, 6.558], [-1.258, 9.788, 7.852], [-6.29, 9.788, 7.852], [-6.29, 13.346, 7.852], [3.774, 2.672, 7.852], [-1.258, 2.672, 7.852], [-1.258, 6.23, 7.852], [-3.774, 9.788, 7.852], [-3.774, 13.346, 7.852], [-8.806, 13.346, 7.852], [1.258, 2.672, 7.852], [1.258, 6.23, 7.852], [-3.774, 6.23, 7.852], [-2.516, 7.113, 7.852], [-2.516, 10.671, 7.852], [-2.516, 14.229, 7.852], [-7.548, 14.229, 7.852], [2.516, 3.555, 7.852], [2.516, 7.113, 7.852], [0.0, 10.671, 7.852], [-5.032, 10.671, 7.852], [-5.032, 14.229, 7.852], [-5.032, 17.787, 7.852], [0.0, 3.555, 7.852], [0.0, 7.113, 7.852], [-5.032, 8.006, 9.108], [-5.032, 11.564, 9.108], [-5.032, 15.122, 9.108], [0.0, 0.89, 9.108], [0.0, 4.448, 9.108], [0.0, 8.006, 9.108], [-2.516, 8.006, 9.108], [-2.516, 11.564, 9.108], [-7.548, 11.564, 9.108], [-7.548, 15.122, 9.108], [2.516, 4.448, 9.108], [-2.516, 4.448, 9.108], [-3.774, 8.895, 9.108], [-3.774, 12.453, 9.108], [-8.806, 12.453, 9.108], [1.258, 1.779, 9.108], [1.258, 5.337, 9.108], [-3.774, 5.337, 9.108], [-1.258, 8.895, 9.108], [-6.29, 8.895, 9.108], [-6.29, 12.453, 9.108], [-6.29, 16.011, 9.108], [-1.258, 1.779, 9.108], [-1.258, 5.337, 9.108], [-1.258, 9.791, 10.363], [-6.291, 9.789, 10.37], [-6.29, 13.346, 10.368], [3.774, 2.671, 10.37], [-1.256, 2.671, 10.37], [-1.258, 6.226, 10.365], [-3.774, 9.792, 10.362], [-3.772, 13.348, 10.37], [-8.805, 13.347, 10.375], [1.255, 2.671, 10.368], [1.258, 6.23, 10.368], [-3.772, 6.228, 10.368], [-2.515, 7.109, 10.362], [-2.516, 10.675, 10.366], [-2.517, 14.23, 10.37], [-7.548, 14.228, 10.367], [2.516, 3.554, 10.37], [2.517, 7.113, 10.37], [-0.001, 10.672, 10.368], [-5.03, 10.672, 10.365], [-5.03, 14.229, 10.371], [-5.034, 17.785, 10.375], [-0.0, 3.553, 10.368], [0.002, 7.109, 10.362], [-5.037, 8.026, 11.639], [-5.025, 11.591, 11.638], [-5.03, 15.148, 11.649], [-0.008, 0.899, 11.653], [-0.003, 4.477, 11.645], [0.005, 8.04, 11.647], [-2.516, 8.033, 11.646], [-2.517, 11.593, 11.634], [-7.548, 11.586, 11.652], [-7.545, 15.144, 11.638], [2.518, 4.474, 11.644], [-2.513, 4.463, 11.636], [-3.776, 8.858, 11.645], [-3.768, 12.434, 11.646], [-3.769, 15.998, 11.655], [1.252, 1.744, 11.641], [1.254, 5.316, 11.643], [1.265, 8.873, 11.641], [-1.256, 8.869, 11.648], [-1.26, 12.436, 11.637], [-6.293, 12.427, 11.64], [-6.291, 15.988, 11.643], [3.777, 5.314, 11.651], [-1.257, 5.31, 11.631], [-1.253, 9.891, 12.716], [-6.288, 9.855, 12.81], [-6.291, 13.421, 12.775], [3.764, 2.718, 12.813], [-1.259, 2.751, 12.8], [-1.256, 6.308, 12.787], [-3.771, 9.881, 12.711], [-3.769, 13.409, 12.811], [-8.798, 13.433, 12.827], [1.251, 2.774, 12.749], [1.247, 6.322, 12.785], [-3.764, 6.301, 12.798], [-2.52, 7.009, 12.71], [-2.516, 10.596, 12.791], [-2.508, 14.157, 12.803], [-7.539, 14.174, 12.794], [2.513, 3.464, 12.773], [2.518, 7.056, 12.82], [-0.006, 10.6, 12.797], [-5.016, 10.574, 12.761], [-5.031, 14.124, 12.773], [-5.041, 17.718, 12.842], [-0.004, 3.483, 12.774], [0.001, 7.017, 12.713], [2.265, 5.048, 14.82], [6.343, 4.87, 14.828], [-1.359, 11.644, 14.846], [2.701, 8.826, 14.846], [-4.748, 15.588, 14.857], [-0.617, 15.464, 14.833], [4.617, 7.404, 18.337], [3.757, 3.34, 18.397], [1.187, 12.428, 18.244], [0.338, 8.073, 18.29], [-2.192, 17.131, 18.393], [-3.066, 13.084, 18.37], [2.037, 5.794, 21.494], [6.23, 5.201, 21.494], [-1.318, 10.538, 21.494], [2.875, 9.945, 21.494], [-4.673, 15.282, 21.494], [-0.479, 14.689, 21.494], [4.552, 7.573, 24.527], [3.714, 3.422, 24.527], [1.198, 12.317, 24.527], [0.359, 8.166, 24.527], [-2.157, 17.061, 24.527], [-2.995, 12.91, 24.527]]}, "work_of_adhesion_is_capped": "The calculated work to part is larger than the metal's own work of cohesion, so the work of adhesion is the latter. The work to part is the interface's, and a margin of under about 0.1 J/m² doesn't settle which would break first.", "notes_on_the_results": {"warnings": ["The first layer's atoms have moved sideways against one another by 0.8 Å in rms, so that layer has turned or rearranged under the rest of the film, and the results are for that structure. In PET-MAD this placing takes 2.11 J/m² to part, against a median of 2.08 for all 16."]}, "run_times": ["search of a film's placings with PET-MAD (192 atoms): 153 s on 16 vCPUs (AMD EPYC).", "r²SCAN+rVV10 relaxation of a slab, 5 runs (24 to 192 atoms): 32 to 656 s each on 16 vCPUs (Intel Xeon).", "r²SCAN+rVV10 levels of a slab (192 atoms): 106 s on 16 vCPUs (Intel Xeon)."]}